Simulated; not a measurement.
{"formula": "RbNaCa2Cl6", "space_group": "R3", "property": "spin–orbit splittings at the band edges", "method": {"name": "r²SCAN with spin–orbit coupling", "program": "dft", "known_error": "In our tests on 11 semiconductors with no atom heavier than tellurium, r²SCAN's split-off energies were typically 5% under the measured ones (in Carrier and Wei, arXiv:cond-mat/0403409), while its gaps are usually too narrow, and its spin splittings have had only one test against measurement (Sakano et al., arXiv:1205.3005)."}, "notes": ["The bands, and so the gap, were made self-consistent with spin–orbit coupling, with no atom moved.", "Coordinates of k are in the reciprocal axes of the conventional cell.", "The remaining notes are on the crystal's structure and ground state.", "The gap of a halide in r²SCAN+rVV10 is typically 25 to 35% too narrow, by our tests."], "structure": {"cell": {"a": 7.259, "c": 18.554}, "sites": [["Rb", "3a", 0, 0, 0], ["Na", "3a", 0, 0, 0.4675], ["Ca", "3a", 0, 0, 0.2625], ["Ca", "3a", 0, 0, 0.7713], ["Cl", "9b", 0.0067, 0.3738, 0.5216], ["Cl", "9b", 0.0144, 0.5785, 0.0249]], "relaxed_in": "r²SCAN+rVV10", "starting_structure": "a calculated one from the Alexandria database"}, "values": {"r²SCAN_gap_without_the_coupling_eV": 6.07, "r²SCAN_gap_with_the_coupling_eV": 6.04, "valence_top_at": "near k = (0, 0, 0.38)", "conduction_bottom_at": "Γ", "valence_spin_splitting_meV": 44, "valence_spin_splitting_coefficient_α_eV_Å": 0.27, "conduction_spin_splitting_meV": 0, "conduction_spin_splitting_coefficient_α_eV_Å": "under 0.05"}, "ground_state": {"method": "r²SCAN+rVV10", "program": "dft", "energy_above_hull_meV_per_atom": 33, "magnetic_order": "none"}, "notes_on_the_results": {"notes": ["Without the coupling, neither edge is a threefold level that lies clear of the other bands, so no split-off energy is given.", "Spins at the valence edge: the band's two branches lie 44 meV apart. The edge lies 0.127 Å⁻¹ from Γ, where time reversal makes them meet, and 19 meV higher than the band there. Near Γ they part by 2αk, with a linear coefficient α of 0.27 eV Å along [0 0 1] and next to nothing across it. The spins keep mostly to one axis, along [0 0 1]. Their component along it makes up 100% of their squared length, with each direction of k weighted by its splitting squared. Rashba's pattern makes up 0% of the spins' squared length, with the same weights.", "Spins at the conduction edge: the band's two branches lie within 1 meV of each other. Near Γ they have no splitting that is linear in k, or one with a coefficient under 0.05 eV Å."]}, "run_times": {"this_property": ["r²SCAN single point, 2 runs (10 atoms): 10 s (50 k-points) and 28 s (5×5×5 k-mesh) on 4 vCPUs (Intel Xeon).", "r²SCAN single point with band energies, 2 runs (10 atoms, 50 k-points): 21 s (bands at 10 k-points) and 23 s (bands at 41 k-points) on 4 vCPUs (Intel Xeon).", "r²SCAN+SOC single point with band energies (10 atoms, 50 k-points, with a search for the band edges over many further k-points): 33 s on 16 vCPUs (Intel Xeon).", "Together these used 14 vCPU-minutes."]}}